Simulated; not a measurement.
{"formula": "Ca3Mg5Si8O24", "space_group": "P1", "property": "Bader charges", "method": {"name": "r²SCAN, with Bader's analysis of the density", "program": "our DFT code", "known_error": "In our tests on over 100 crystals, our DFT code's and VASP's mean charges of an element differed by 0.01 e in the median, and by about 0.3 e at most, in perchlorates, where our DFT code's match a calculation with all the electrons."}, "notes": ["Sites are numbered by element in the order of the structure's list, and are given only where an element's atoms differ by 0.05 e or more.", "A Bader charge is not an oxidation state: in a salt it's usually smaller, and in an alloy it also counts how the atoms share the space.", "Our own script averages the atoms' charges, and gives any maximum of the density on a bond between two like atoms of a non-metal or metalloid to those atoms.", "The remaining notes are on the crystal's structure and ground state.", "The gap in r²SCAN is typically 20 to 30% too narrow, by our tests."], "values": {"mean_charges_e": {"Ca": 1.63, "Mg": 1.77, "Si": 3.32, "O": -1.68}, "charges_of_unlike_sites_e": {"O1": -1.68, "O2": -1.67, "O3": -1.65, "O4": -1.67, "O5": -1.67, "O6": -1.7, "O7": -1.7, "O8": -1.65, "O9": -1.68, "O10": -1.71, "O11": -1.7, "O12": -1.67, "O13": -1.67, "O14": -1.65, "O15": -1.65, "O16": -1.71, "O17": -1.67, "O18": -1.71, "O19": -1.7, "O20": -1.65, "O21": -1.65, "O22": -1.7, "O23": -1.7, "O24": -1.71}, "mean_basin_volumes_Å3": {"Ca": 11.5, "Mg": 4.8, "Si": 2.8, "O": 14.8}}, "structure": {"cell": {"a": 5.255, "b": 6.596, "c": 13.125, "alpha": 90.36, "beta": 100.84, "gamma": 102.18}, "sites": [["Ca", "1a", 0, 0, 0], ["Ca", "1a", 0.2029, 0.396, 0.7029], ["Ca", "1a", 0.5051, 0.9951, 0.5027], ["Mg", "1a", 0.3101, 0.6069, 0.3027], ["Mg", "1a", 0.3942, 0.7872, 0.8988], ["Mg", "1a", 0.7275, 0.4433, 0.2218], ["Mg", "1a", 0.8037, 0.6051, 0.8077], ["Mg", "1a", 0.9042, 0.795, 0.3968], ["Si", "1a", 0.0453, 0.4956, 0.0437], ["Si", "1a", 0.14, 0.8887, 0.6613], ["Si", "1a", 0.2507, 0.0821, 0.2498], ["Si", "1a", 0.4592, 0.3154, 0.9495], ["Si", "1a", 0.5623, 0.5049, 0.5402], ["Si", "1a", 0.6521, 0.8941, 0.1589], ["Si", "1a", 0.7329, 0.0763, 0.7542], ["Si", "1a", 0.968, 0.3162, 0.4473], ["O", "1a", 0.0549, 0.5661, 0.1619], ["O", "1a", 0.0579, 0.6678, 0.9576], ["O", "1a", 0.1139, 0.8055, 0.5447], ["O", "1a", 0.1394, 0.724, 0.7503], ["O", "1a", 0.2394, 0.91, 0.3367], ["O", "1a", 0.2721, 0.3289, 0.5154], ["O", "1a", 0.2771, 0.3613, 0.0363], ["O", "1a", 0.3285, 0.0842, 0.9046], ["O", "1a", 0.4014, 0.3174, 0.2841], ["O", "1a", 0.4103, 0.0166, 0.1612], ["O", "1a", 0.4307, 0.0643, 0.683], ["O", "1a", 0.4685, 0.4935, 0.8664], ["O", "1a", 0.5625, 0.6681, 0.4502], ["O", "1a", 0.5871, 0.5876, 0.6562], ["O", "1a", 0.6243, 0.8076, 0.0436], ["O", "1a", 0.6482, 0.7238, 0.2472], ["O", "1a", 0.7256, 0.8983, 0.8363], ["O", "1a", 0.7607, 0.3194, 0.0158], ["O", "1a", 0.789, 0.3646, 0.5343], ["O", "1a", 0.8382, 0.0837, 0.4072], ["O", "1a", 0.8616, 0.3096, 0.7944], ["O", "1a", 0.914, 0.0304, 0.6663], ["O", "1a", 0.9418, 0.0685, 0.1851], ["O", "1a", 0.976, 0.4917, 0.3625]], "relaxed_in": "r²SCAN", "starting_structure": "a calculated one from the Materials Project"}, "ground_state": {"method": "r²SCAN", "program": "our DFT code", "energy_above_hull_meV_per_atom": 9, "magnetic_order": "none"}, "run_times": {"this_property": ["Our DFT code, r²SCAN single point with Bader charges (40 atoms, 96 k-points): 43 s on 16 vCPUs (AMD EPYC)."]}}